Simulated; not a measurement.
{"formula": "Ti4TaIr5", "space_group": "P4/mmm", "property": "orbital make-up of the electronic states", "method": {"name": "r²SCAN, with Löwdin's projections of the states", "program": "our DFT code", "known_error": "In our tests on 61 crystals, our DFT code and VASP agreed within 0.05 eV on a centre and 1 point on a share nine times in ten, but another choice of orbitals often changes a share by 10 to 60% of itself, and typically moves a centre by 0.1 eV, or by 0.3 for an early metal's d and 0.7 for a metal's p."}, "notes": ["Our DFT code projects the states on free atoms' orbitals, made orthogonal by Löwdin's method, and our own script averages over energy, so counts and shares are approximate.", "A shell's centre is the mean energy of the middle 80% of its filled states, over all its element's atoms, and its marks are the means around their 10% and 90% points. Its count includes its share of the bonds, so a formally empty shell has one too.", "Energies are from the Fermi level, and states are counted down to −12 eV, or −17 for Ti 3d and Ta 5d. A shell may have gaps between its marks, so its centre is a mean and needn't be a level. Weight in a distant band can pull a mark far out, and the centre too.", "Densities of states are of both spins, and are converged to about 5%, except beside narrow peaks and in dips. Those at the Fermi level are averaged over about 0.1 eV, so beside a steep edge they take in its tail.", "The rest of the states lies in shells that aren't named, such as most elements' outer s, or in no orbital, as between the atoms. Most metals' empty p shells aren't projected on, so their neighbours' counts and shares take in part of that weight.", "These states are calculated without spin–orbit coupling, which would split Ir 5d and Ta 5d."], "values": {"filled_shells": {"Ti 3d": {"electrons_per_atom": 2.8, "centre_eV": -2.93, "lower_mark_eV": -5.4, "upper_mark_eV": -0.4}, "Ta 5d": {"electrons_per_atom": 4.0, "centre_eV": -2.97, "lower_mark_eV": -5.8, "upper_mark_eV": -0.5}, "Ir 5d": {"electrons_per_atom": 7.9, "centre_eV": -3.65, "lower_mark_eV": -5.5, "upper_mark_eV": -1.7}}, "states_at_the_fermi_level_per_eV_per_atom": 0.75, "mean_states_per_eV_per_atom_in_ranges_from_the_fermi_level": {"−1.5 to 0 eV": 0.58, "−0.3 to 0 eV": 0.67, "0 to 0.3 eV": 0.8, "0 to 1.5 eV": 1.07}, "shares_at_the_fermi_level_percent": {"Ti 3d": 59, "Ir 5d": 21, "Ta 5d": 8, "the rest": 12}, "states_at_the_fermi_level_per_eV_per_atom_of_its_element": {"Ti 3d": 1.09, "Ta 5d": 0.6, "Ir 5d": 0.32}}, "structure": {"cell": {"a": 2.916, "c": 17.699}, "sites": [["Ti", "2g", 0, 0, 0.2045], ["Ti", "2g", 0, 0, 0.4011], ["Ta", "1a", 0, 0, 0], ["Ir", "1d", 0.5, 0.5, 0.5], ["Ir", "2h", 0.5, 0.5, 0.11], ["Ir", "2h", 0.5, 0.5, 0.3005]], "relaxed_in": "r²SCAN", "starting_structure": "a calculated one from the Alexandria database"}, "ground_state": {"method": "r²SCAN", "program": "our DFT code", "energy_above_hull_meV_per_atom": 33, "magnetic_order": "none"}, "notes_on_the_results": {"notes": ["Within 1.5 eV of the Fermi level the density of states, per eV and atom and averaged over about 0.1 eV, is highest (1.49) at the upper end of that range. Within 1.5 eV of the Fermi level it is lowest (0.49) at −0.90 eV."]}, "run_times": {"this_property": ["Our DFT code, r²SCAN single point with density of states (10 atoms, 432 k-points, 1,936-point k-mesh for the density of states): 22 s on 16 vCPUs (AMD EPYC)."]}}